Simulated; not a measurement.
{"formula": "LaNiPtSn2", "space_group": "P2_1/m", "property": "relaxed structure and formation energy", "method": {"name": "r²SCAN", "program": "our DFT code", "known_error": "On alloys and other crystals with few anions or none in our tests, it missed measured formation enthalpies by 0.05 eV per atom and volumes by 1.5% on average. Its competing phases and elements may have used any of our builds. Put on one zero, their energies agreed within 0.13 meV per atom in nine of ten, but about one magnetic run in fifty ended in another state."}, "notes": ["A learned potential took the relaxation's first steps, and DFT finished it. No distortion of lower symmetry was looked for, except any that an order of spins or orbitals brings, so the crystal may be unstable against one.", "The values with spin–orbit coupling rest on a further run, with no atom moved. All the others leave it out. In our tests on six compounds, our DFT code and VASP differed by 0.01 eV per atom on average in the coupling's effect on the formation energy.", "The hull is built from a list of measured and predicted phases of these elements, in the same method. Most of those were relaxed by a learned potential and then loosely by DFT, which in a few left the potential's cell as it was.", "In our tests the cohesive energies of 22 transition metals missed by 0.4 eV per atom on average, and a compound carries its elements' errors in proportion.", "The states at the Fermi level are averaged over about 0.1 eV.", "A label such as Sn1 counts that element's sites, in the structure's order.", "The formation energy is relative to double hcp La, ferromagnetic fcc Ni, fcc Pt and grey Sn.", "Our list of phases has no other structure of this formula, so none was compared.", "r²SCAN puts grey tin, the reference for Sn, about 0.1 eV per atom too far below white tin, the metal (against the real difference in Mehl et al., arXiv:2010.07168). So a metal's formation energy can be about 0.1 eV too high for each Sn atom, as our fit to measured intermetallics also finds, with a wide scatter. That changes its energy above the hull only where elemental Sn is a competing phase."], "values": {"formation_energy_eV_per_atom": -0.793, "energy_above_hull_meV_per_atom": 3, "cohesive_energy_eV_per_atom": 4.95, "band_gap_eV": 0.0, "states_at_fermi_level_per_eV_per_atom": 0.54, "unenhanced_sommerfeld_coefficient_mJ_per_K2_per_mol_of_atoms": 1.27, "density_g_per_cm3": 9.7, "volume_Å3_per_atom": 21.58, "magnetic_order": "none", "formation_energy_with_spin_orbit_eV_per_atom": -0.783, "band_gap_with_spin_orbit_eV": 0.0, "states_at_fermi_level_with_spin_orbit_per_eV_per_atom": 0.53, "dimensions_of_bonding": 3, "is_polar": false, "nearest_neighbours_Å": {"Ni–Sn": 2.52, "Pt–Sn": 2.68, "La–Ni": 2.99}, "neighbours": {"La": "4 Ni (1 at 2.99, 2 at 3.37 and 1 at 3.78 Å), 9 Sn at 3.45 to 3.63 Å and 4 Pt (2 at 3.46 and 2 at 3.48 Å)", "Ni": "4 Sn (1 at 2.52, 2 at 2.58 and 1 at 2.60 Å), 2 Ni at 2.76 Å and 4 La (1 at 2.99, 2 at 3.37 and 1 at 3.78 Å) [2 more Ni at 3.73 Å]", "Pt": "5 Sn (3 at 2.68 and 2 at 2.70 Å) and 4 La (2 at 3.46 and 2 at 3.48 Å)", "Sn1": "4 Ni (1 at 2.52, 2 at 2.58 and 1 at 2.60 Å), 1 Pt at 2.68 Å and 5 La (2 at 3.45, 2 at 3.53 and 1 at 3.63 Å)", "Sn2": "4 Pt (2 at 2.68 and 2 at 2.70 Å), 4 Sn (2 at 3.21 and 2 at 3.22 Å) and 4 La (2 at 3.55, 1 at 3.59 and 1 at 3.60 Å) [distorted cuboctahedron]"}, "lowest_mixture_of_other_formulas": [{"formula": "La3Pt4Sn6", "space_group": "P2_1/m", "share_of_atoms": 0.325, "formation_energy_eV_per_atom": -0.992, "structure_is_by_analogy": true}, {"formula": "LaPtSn", "space_group": "P-62m", "share_of_atoms": 0.3, "formation_energy_eV_per_atom": -1.159, "structure_is_from": "the Materials Project"}, {"formula": "Ni3Sn2", "space_group": "Pnma", "share_of_atoms": 0.25, "formation_energy_eV_per_atom": -0.215, "structure_is_from": "the Materials Project"}, {"formula": "LaNi2Sn2", "space_group": "P2_1/m", "share_of_atoms": 0.125, "formation_energy_eV_per_atom": -0.578, "structure_is_from": "OQMD"}], "energy_above_that_mixture_meV_per_atom": 3}, "structure": {"cell": {"a": 4.581, "b": 4.5, "c": 10.478, "beta": 92.71}, "sites": [["La", "2e", 0.2242, 0.25, 0.2368], ["Ni", "2e", 0.825, 0.25, 0.0023], ["Pt", "2e", 0.2649, 0.25, 0.638], ["Sn", "2e", 0.3032, 0.25, 0.8936], ["Sn", "2e", 0.751, 0.25, 0.5013]], "relaxed_in": "r²SCAN", "before_relaxation": {"source": "a calculated one from the Open Quantum Materials Database", "space_group": "P2_1/m", "cell": {"a": 4.612, "b": 4.517, "c": 10.56, "beta": 92.89}, "sites": [["La", "2e", 0.2237, 0.25, 0.2361], ["Ni", "2e", 0.8286, 0.25, 0.0019], ["Pt", "2e", 0.2652, 0.25, 0.6403], ["Sn", "2e", 0.3066, 0.25, 0.8936], ["Sn", "2e", 0.7501, 0.25, 0.5015]]}}, "notes_on_the_results": {"notes": ["The relaxed crystal is itself among the listed phases, one from OQMD.", "No lower state came from starting with parallel or opposed spins."]}, "run_times": {"relaxation_and_ground_state": ["The learned potential PET-OMat, first guess at the structure, which DFT may not use (10 atoms): 9 s on 4 vCPUs (AMD EPYC).", "Our DFT code, r²SCAN single point, 5 runs (10 atoms): from 8 s to 23 s (both of those: 168 k-points, light settings) on 4 vCPUs (AMD EPYC), summing to 87 s.", "Our DFT code, r²SCAN single point, 9 runs: from 10 s (10 atoms, 168 k-points, spin-polarised, light settings) to 40 s (20 atoms, 84 k-points, spin-polarised, light settings) on 16 vCPUs (AMD EPYC), summing to 2.8 min.", "Our DFT code, r²SCAN relaxation (10 atoms, 196 k-points, 6 steps): 16 s on 16 vCPUs (AMD EPYC).", "Our DFT code, r²SCAN single point with band energies (10 atoms, 210 k-points, bands at 303 k-points): 20 s on 16 vCPUs (AMD EPYC).", "Our DFT code, r²SCAN single point with density of states (10 atoms, 96 k-points, 768-point k-mesh for the density of states): 16 s on 16 vCPUs (AMD EPYC).", "Our DFT code, r²SCAN+SOC single point with density of states (10 atoms, 96 k-points, 768-point k-mesh for the density of states): 59 s on 16 vCPUs (AMD EPYC).", "Together these used 80 vCPU-minutes."]}}